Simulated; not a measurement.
{"formula": "Ca2SeCl2", "space_group": "R-3m", "property": "band gap", "method": {"name": "HSE06, without phonons or spin–orbit coupling, but for the values that name the coupling", "program": "dft", "known_error": "In our tests on crystals other than halides to which it gave 4 to 6 eV, HSE06 missed 14 measured band gaps by 0.4 eV on average, nearly always too narrow, and 28 edges of absorption by as much, either way."}, "notes": ["The change that spin–orbit coupling makes to the gap is from HSE06 made self-consistent with it.", "Coordinates of k are in the reciprocal axes of the conventional cell."], "values": {"band_gap_eV": 4.34, "gap_type": "indirect", "valence_top_at": "Γ", "conduction_bottom_at": "zone-boundary point k = (0, 0.5, 1)", "least_direct_gap_eV": 4.99, "least_direct_gap_at": "zone-boundary point k = (0, 0.5, 1)", "band_gap_with_spin_orbit_eV": 4.21, "least_direct_gap_with_spin_orbit_eV": 4.96}, "structure": {"cell": {"a": 4.129, "c": 27.324}, "sites": [["Ca", "6c", 0, 0, 0.3968], ["Se", "3a", 0, 0, 0], ["Cl", "6c", 0, 0, 0.2201]], "relaxed_in": "r²SCAN+rVV10", "starting_structure": "a calculated one from the Alexandria database"}, "ground_state": {"method": "r²SCAN+rVV10", "program": "dft", "energy_above_hull_meV_per_atom": 24, "band_gap_eV": 3.69, "magnetic_order": "none"}, "run_times": {"this_property": ["HSE06 single point with band energies (5 atoms, 49 k-points, bands at 3 k-points): 19 s on 16 vCPUs (Intel Xeon).", "r²SCAN+SOC single point with band energies (5 atoms, 49 k-points, with a search for the band edges over many further k-points): 6 s on 16 vCPUs (Intel Xeon).", "HSE06+SOC single point with band energies (5 atoms, 49 k-points, bands at 1 k-point): 43 s on 16 vCPUs (Intel Xeon).", "r²SCAN single point, 2 runs (5 atoms): 5 s (100 k-points) and 29 s (392 k-points) on 4 vCPUs (Intel Xeon).", "r²SCAN single point with band energies, 2 runs (5 atoms, 100 k-points): 6 s (bands at 8 k-points) and 30 s (bands at 50 k-points) on 4 vCPUs (Intel Xeon).", "Together these used 23 vCPU-minutes."]}}